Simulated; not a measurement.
{"formula": "NH4ZrF5·H2O", "space_group": "P2_1/c", "property": "electric field gradients and quadrupole couplings", "method": {"name": "r²SCAN+rVV10", "program": "dft", "known_error": "In our tests on 74 crystals, 83 quadrupole couplings of various elements lay typically 10% from the measured ones, and within 25% four times in five, though small ones can be far off."}, "notes": ["The gradients are for atoms at rest. Vzz is the tensor's principal value of largest size. A coupling is the size of eQVzz/h, for the isotope's tabulated quadrupole moment Q (Stone, IAEA, INDC(NDS)-0833, 2021). A site's number counts its element's sites in the structure's order.", "Our tests had no ²H, and no ¹⁴N in a molecule. Where water or a CH₃, NH₃ or NH₄ group turns, a measured coupling is an average, and can be far smaller.", "The remaining notes are on the crystal's structure and ground state.", "The gap in r²SCAN+rVV10 is typically 20 to 30% too narrow, by our tests."], "caution": "Some of these results are doubtful; see the notes after them.", "values": {"sites": {"N": {"Vzz_1e21_V_per_m2": 0.71, "asymmetry": 0.61, "Vzz_axis": "towards a neighbouring H", "isotope": "14N", "quadrupole_coupling_size_MHz": 0.349, "highest_NQR_line_MHz": 0.315}, "H1": {"Vzz_1e21_V_per_m2": 2.87, "asymmetry": 0.01, "isotope": "2H", "quadrupole_coupling_size_MHz": 0.198, "highest_NQR_line_MHz": 0.149}, "H2": {"Vzz_1e21_V_per_m2": 2.7, "asymmetry": 0.02, "isotope": "2H", "quadrupole_coupling_size_MHz": 0.187, "highest_NQR_line_MHz": 0.141}, "H3": {"Vzz_1e21_V_per_m2": 3.05, "asymmetry": 0.03, "isotope": "2H", "quadrupole_coupling_size_MHz": 0.211, "highest_NQR_line_MHz": 0.16}, "H4": {"Vzz_1e21_V_per_m2": 3.24, "asymmetry": 0.01, "isotope": "2H", "quadrupole_coupling_size_MHz": 0.224, "highest_NQR_line_MHz": 0.169}, "H5": {"Vzz_1e21_V_per_m2": 3.22, "asymmetry": 0.12, "isotope": "2H", "quadrupole_coupling_size_MHz": 0.223, "highest_NQR_line_MHz": 0.174}, "H6": {"Vzz_1e21_V_per_m2": 3.35, "asymmetry": 0.12, "isotope": "2H", "quadrupole_coupling_size_MHz": 0.231, "highest_NQR_line_MHz": 0.181}, "Zr": {"Vzz_1e21_V_per_m2": -8.49, "asymmetry": 0.41, "isotope": "91Zr", "quadrupole_coupling_size_MHz": 36.1, "highest_NQR_line_MHz": 10.5}, "O": {"Vzz_1e21_V_per_m2": -12.4, "asymmetry": 0.68, "isotope": "17O", "quadrupole_coupling_size_MHz": 7.65, "highest_NQR_line_MHz": 2.14}, "F1": {"Vzz_1e21_V_per_m2": 5.2, "asymmetry": 0.66}, "F2": {"Vzz_1e21_V_per_m2": 4.6, "asymmetry": 0.49}, "F3": {"Vzz_1e21_V_per_m2": 5.73, "asymmetry": 0.93}, "F4": {"Vzz_1e21_V_per_m2": 5.3, "asymmetry": 0.71}, "F5": {"Vzz_1e21_V_per_m2": 4.96, "asymmetry": 0.8}}}, "structure": {"cell": {"a": 6.703, "b": 7.45, "c": 11.175, "beta": 112.54}, "sites": [["N", "4e", 0.0875, 0.0681, 0.3588], ["H", "4e", 0.0441, 0.5924, 0.1177], ["H", "4e", 0.1362, 0.5644, 0.8725], ["H", "4e", 0.0402, 0.1005, 0.2627], ["H", "4e", 0.2095, 0.1516, 0.413], ["H", "4e", 0.4757, 0.5475, 0.1954], ["H", "4e", 0.5064, 0.6605, 0.8069], ["Zr", "4e", 0.2783, 0.5555, 0.5456], ["O", "4e", 0.4264, 0.553, 0.7637], ["F", "4e", 0.006, 0.5764, 0.5957], ["F", "4e", 0.1899, 0.7049, 0.3818], ["F", "4e", 0.2888, 0.6806, 0.1081], ["F", "4e", 0.2996, 0.2036, 0.1067], ["F", "4e", 0.3955, 0.1042, 0.9164]], "relaxed_in": "r²SCAN+rVV10", "starting_structure": "a measured one from the Crystallography Open Database"}, "ground_state": {"method": "r²SCAN+rVV10", "program": "dft", "energy_above_hull_meV_per_atom": 0, "magnetic_order": "none"}, "notes_on_the_results": {"notes": ["By Löwdin's projections, N's p orbital along the axis of Vzz holds 1.39 electrons, and the two across it 1.42 each on average. These counts move charge from anions to cations, so they compare only between sites with like neighbours, and to about 0.03 electron. In our tests an imbalance of under 0.2 electron followed the gradient poorly.", "Where the asymmetry is near 1, Vzz's sign and axis say little."]}, "run_times": {"this_property": ["r²SCAN+rVV10 single point with electric field gradients (56 atoms, 80 k-points): 20 s on 16 vCPUs (AMD EPYC).", "r²SCAN+rVV10 single point (56 atoms, 80 k-points): 27 s on 16 vCPUs (AMD EPYC).", "Together these used 13 vCPU-minutes."]}}